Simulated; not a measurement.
{"formula": "RuP4", "space_group": "P-1", "property": "Seebeck coefficient against doping and temperature", "of": {"carriers": "electrons"}, "method": {"name": "Boltzmann equation at a constant relaxation time, on HSE06's bands with spin–orbit coupling, as our own script fitted them to its levels and r²SCAN's", "program": "The DFT code and BoltzTraP2 26.3.1"}, "notes": ["Each mass is that of one parabolic band with as many electrons and the same conductivity or Seebeck coefficient.", "The values without an axis are for grains of all orientations side by side. In so low a symmetry the axes are the conductivity's principal ones, which are found anew at each doping and temperature.", "While one sign of carrier conducts, the coefficient depends on how the relaxation time changes with energy, and not on its length. The second set of values has scattering in proportion to the density of states, which in doped crystals missed measurements by more, nearly always falling short, and sometimes had the wrong sign.", "Doping only moves the Fermi level in the static crystal's bands, which is crude at 10²¹ per cm³. Phonon drag and polarons are left out, and whether the crystal can be so doped or so heated isn't calculated.", "The remaining notes are on the crystal's structure and ground state.", "The gap in r²SCAN is typically 20 to 30% too narrow, by our tests."], "caution": "Some of these results are doubtful; see the notes after them.", "values": {"net_doping_per_cm3": [1e+18, 1e+19, 1e+20, 1e+21], "seebeck_coefficient_microvolt_per_K": {"300 K": [-489, -299, -158, -73], "600 K": [-652, -455, -272, -122], "900 K": [-727, -529, -335, -159]}, "seebeck_coefficient_with_scattering_by_density_of_states_microvolt_per_K": {"300 K": [-400, -207, -44, -9], "600 K": [-522, -325, -140, -30], "900 K": [-605, -407, -215, -66]}, "seebeck_coefficient_by_axis_microvolt_per_K": {"best conducting": {"300 K": [-487, -296, -155, -81], "600 K": [-655, -458, -276, -128], "900 K": [-731, -533, -339, -161]}, "second": {"300 K": [-491, -300, -158, -62], "600 K": [-646, -449, -264, -114], "900 K": [-722, -524, -330, -158]}, "third": {"300 K": [-491, -301, -163, -71], "600 K": [-656, -459, -275, -121], "900 K": [-729, -531, -336, -157]}}, "conductivity_over_relaxation_time_1e18_per_ohm_m_s": {"300 K": [0.053, 0.52, 4.5, 29], "600 K": [0.036, 0.36, 3.3, 25], "900 K": [0.026, 0.26, 2.6, 21]}, "conductivity_over_relaxation_time_by_axis_1e18_per_ohm_m_s": {"best conducting": {"300 K": [0.07, 0.69, 5.9, 39], "600 K": [0.048, 0.47, 4.4, 34], "900 K": [0.036, 0.36, 3.5, 29]}, "second": {"300 K": [0.054, 0.53, 4.7, 29], "600 K": [0.036, 0.36, 3.4, 24], "900 K": [0.026, 0.26, 2.5, 20]}, "third": {"300 K": [0.034, 0.33, 2.9, 20], "600 K": [0.024, 0.23, 2.2, 17], "900 K": [0.018, 0.17, 1.7, 14]}}, "undoped_seebeck_coefficient_microvolt_per_K": {"900 K": 13}, "undoped_seebeck_coefficient_with_scattering_by_density_of_states_microvolt_per_K": {"900 K": -359}, "undoped_seebeck_coefficient_by_axis_microvolt_per_K": {"best conducting": {"900 K": 360}, "second": {"900 K": -198}, "third": {"900 K": -446}}, "undoped_conductivity_over_relaxation_time_1e18_per_ohm_m_s": {"900 K": 8.5e-05}, "undoped_conductivity_over_relaxation_time_by_axis_1e18_per_ohm_m_s": {"best conducting": {"900 K": 0.00012}, "second": {"900 K": 7.1e-05}, "third": {"900 K": 6.1e-05}}, "undoped_carriers_of_each_sign_per_cm3": {"900 K": 1600000000000000.0}, "fermi_level_above_the_conduction_band_bottom_eV": {"300 K": [-0.08, -0.01, 0.07, 0.19], "600 K": [-0.24, -0.12, 0.01, 0.17], "900 K": [-0.44, -0.26, -0.08, 0.13]}, "conductivity_mass_in_electron_masses": {"300 K": [0.54, 0.55, 0.63, 0.97], "600 K": [0.79, 0.79, 0.84, 1.1], "900 K": [1.1, 1.1, 1.1, 1.3]}, "seebeck_mass_in_electron_masses": {"300 K": [0.97, 1.0, 1.4, 2.5], "600 K": [1.7, 1.7, 1.9, 2.3], "900 K": [2.0, 2.0, 2.1, 2.2]}, "highest_power_factor_over_relaxation_time_1e10_W_per_m_K2_s": {"300 K": 17, "600 K": 38, "900 K": 53}, "doping_at_that_power_factor_per_cm3": {"300 K": 5e+20, "600 K": 6e+20, "900 K": 9e+20}, "seebeck_coefficient_at_that_power_factor_microvolt_per_K": {"300 K": -98, "600 K": -150, "900 K": -170}, "with_a_coefficient_of_at_least_100_microvolt_per_K": {"highest_power_factor_over_relaxation_time_1e10_W_per_m_K2_s": {"300 K": 17}, "doping_at_that_power_factor_per_cm3": {"300 K": 5e+20}, "seebeck_coefficient_at_that_power_factor_microvolt_per_K": {"300 K": -101}}, "gap_of_these_bands_eV": 1.92}, "structure": {"cell": {"a": 4.732, "b": 7.17, "c": 7.548, "alpha": 111.1, "beta": 90.37, "gamma": 100.52}, "sites": [["Ru", "1a", 0, 0, 0], ["Ru", "2i", 0.0587, 0.6265, 0.3291], ["P", "2i", 0.1787, 0.1616, 0.7849], ["P", "2i", 0.2059, 0.7042, 0.8759], ["P", "2i", 0.273, 0.4272, 0.4508], ["P", "2i", 0.3409, 0.914, 0.5625], ["P", "2i", 0.3912, 0.1691, 0.2316], ["P", "2i", 0.4016, 0.6317, 0.0993]], "relaxed_in": "r²SCAN", "starting_structure": "a measured one from the Crystallography Open Database"}, "ground_state": {"method": "r²SCAN", "program": "dft", "energy_above_hull_meV_per_atom": 0, "magnetic_order": "none"}, "notes_on_the_results": {"notes": ["The bands are r²SCAN's, corrected by a fit to HSE06's own levels at 56 k-points. Near the edges the fit misses a point that is left out of it by about 9 meV, on average.", "The bands have a gap of 1.92 eV, against a gap of 1.32 eV in r²SCAN with spin–orbit coupling.", "Within 0.3 eV of their bottom, the conduction bands have minima at a point near k = (−0.18, 0.08, 0.35) (2 valleys), at Γ (one valley, 0.10 eV higher), at a point near k = (0.11, −0.5, 0.32) (2 valleys, 0.10 eV higher) and at a point near k = (0.44, 0.37, −0.1) (2 valleys, 0.15 eV higher). Here k is in the reciprocal axes of the conventional cell. Valleys with a barrier of under 15 meV between them count as one. Where two bands cross, the interpolation can make the crossing look like a valley.", "The sums count the calculated bands' states within 1.2 eV of the band edges, with BoltzTraP2's limit on the Fermi function's argument (fd._FD_XMAX) set to 60. For the second set, our script finds the mean squared velocity at each energy in bins of 0.005 meV, on up to eight randomly shifted k-meshes.", "BoltzTraP2 interpolated the bands from 629 k-points that symmetry leaves distinct, and misses further points near the edges by about 3 meV. As a check, the sums were repeated with those further points in the interpolation, with other random shifts. That changes the given tables of Seebeck coefficients and conductivities by 1% or less, with a coefficient's size taken as at least 86 μV/K and at most 500.", "The undoped values hang on the gap, and the coefficient above all on the assumption that electrons and holes have the same relaxation time. At 900 K the two sets disagree even in its sign, so the bands alone don't settle it. At 900 K they hold only for a perfect crystal, since a real one's defects can outnumber so few carriers. At 300 and 600 K so few carriers cross the gap that they aren't given.", "The highest power factor is sought among the dopings of 10¹⁷ to 10²¹ per cm³ that give the coefficient the carriers' own sign, and leave the Fermi level within 0.5 eV of the gap. At 300 K its coefficient is under 100 μV/K in size, so the carriers' own conduction of heat would leave a poor thermoelectric."], "on_the_method": {"known_error": "In our only tests with gaps over 1 eV in r²SCAN, on three oxides and TiCoSb, whose gaps reach 2.2 eV, it fell short of all 14 measured coefficients, typically by a third."}}, "run_times": {"this_property": ["r²SCAN+SOC single point with band energies, 10 runs (15 atoms, 45 k-points): from 14 s (bands at 14 k-points) to 41 s (bands at 102 k-points) on 16 vCPUs (AMD EPYC), summing to 5.1 min.", "Gaussian-process model of a hybrid's correction to the bands, 4 runs: 3 to 4 s each on 4 vCPUs (Intel Xeon), summing to 13 s.", "HSE06+SOC single point with band energies, 3 runs (15 atoms, 24 k-points, light settings): from 2.2 min (bands at 12 k-points) to 2.7 min (bands at 18 k-points) on 16 vCPUs (AMD EPYC), summing to 7.2 min.", "BoltzTraP2, band interpolation and Boltzmann transport, 2 runs (15 atoms, 12 bands): 18 s (669 irreducible k-points) and 29 s (629 irreducible k-points) on 4 vCPUs (AMD EPYC).", "BoltzTraP2, band interpolation and search for valleys (15 atoms, 12 bands, 629 irreducible k-points): 6 s on 4 vCPUs (Intel Xeon).", "Together these used 3.4 vCPU-hours."]}}